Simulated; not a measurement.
{"reaction": "Ir(hfac)(C2H4)2 → Ir(C2H4)2 + hfac", "what": "Loss of hfac from bis(ethylene)(hexafluoroacetylacetonato)iridium as a radical, in the gas", "ligands": {"hfac": "hexafluoroacetylacetonato", "C2H4": "ethylene"}, "about": "Each species is calculated as one uncharged molecule in vacuum, in its lowest form found, whatever its form in a real solid, liquid or vapour. Molecules are chosen to fill series, and some have never been made.", "series": ["Loss of X from Ir(C2H4)2X as a radical, in the gas"], "method": {"program": "The DFT code, in Gaussian basis sets, with all electrons and scalar relativity (X2C).", "structures": "Shapes, conformers and spins were searched with the learned potential OrbMol-v2. The lowest few of each spin were then relaxed in PBE0-D3(BJ), which also gave the harmonic vibrations. That used x2c-TZVPPall on C and H, and the energies' basis on other atoms.", "energies": "Single points on those structures, each with a search for lower electronic states, in x2c-TZVPPall (quadruple zeta from K on) with added diffuse functions, and with no counterpoise correction. Open shells are unrestricted, and so is a singlet where that lowers it. Each species has the spin that is lowest in ωB97M-V, which is the main method. ωB97M(2) is a double hybrid. Its second-order term can fail badly for a partly filled d shell, above all in the first row.", "CCSD(T)": "On restricted Hartree–Fock orbitals, in x2c-TZVPPall, plus MP2's change on going to x2c-QZVPPall with added diffuse functions. Hf to Hg instead have cc-pwCVTZ-PP and cc-pwCVQZ-PP, with core potentials. The valence is correlated, with any shells just under it, and the rest is frozen. It isn't extrapolated to a complete basis.", "thermal_terms": "An ideal gas at 1 bar, of rigid rotors with PBE0-D3(BJ)'s unscaled harmonic vibrations. The entropy of modes under about 100 cm⁻¹ is damped by Grimme's formula. Only one conformer counts, so entropies and free energies of floppy molecules are rough. All the methods share these terms, and the spin–orbit shift.", "charges_and_bond_orders": "Intrinsic charges and spin populations come from the DFT code's own form of intrinsic atomic orbitals, and bond orders are Wiberg–Mayer indices in similar orbitals.", "spin_orbit_coupling": "Its shift is that of self-consistent two-component PBE0, in a triple-zeta basis with spin–orbit core potentials on heavy atoms. A light degenerate radical has its first-order lowering instead, and a free F, Cl or Br atom has its hydride's shift plus that lowering (an atom's from the DFT code's built-in PBE atom)."}, "check_against_measurements": "This reaction counts as unchecked, as the check had too few cases like it. On 30 measured transition metals' bond enthalpies (nearly all to F, Cl or methyl, and none of them to Zr or Hf), ωB97M-V is off by a mean of 18 kJ/mol (4.8%), and passes the marks that were set beforehand.", "check_of_the_search": "Of 139 random reactions that were searched again, with 2.5 times the effort and other random starts, 0 of 263 species and 2 of 32 saddles came out over 4 kJ/mol lower. The largest fall in a barrier was 41 kJ/mol (13%). The reaction enthalpies moved by a mean of 0.1 kJ/mol (0.04%). That leaves out 1 whose repeat hadn't ended.", "products_less_reactants": {"enthalpy_at_298_K_kJ_per_mol": {"ωB97M-V": 382.4, "PBE0-D3(BJ)": 387.0, "r²SCAN-D4": 395.1, "ωB97M(2)": 418.4, "CCSD(T)": 403.0}, "agreement": "The 5 values agree on its sign. They span 36 kJ/mol, or 9% of ωB97M-V's.", "its_parts_kJ_per_mol": {"ωB97M-V electronic energy": 424.6, "spin–orbit shift": -25.2, "PBE0-D3(BJ) zero-point energy": -19.8, "heating to 298 K": 2.8}, "PBE0-D3(BJ)_entropy_at_298_K_J_per_mol_K": 226, "ωB97M-V_Gibbs_energy_at_1_bar_kJ_per_mol": {"298 K": 315, "500 K": 267, "700 K": 219}, "D3(BJ)_dispersion's_part_of_PBE0's_value_kJ_per_mol": 21.7}, "the_broken_bond_in_PBE0-D3(BJ)": {"ligand": "hfac", "binds": "by 2 of its 2 possible donor atoms", "distances_Å": {"Ir–O": [2.048, 2.048]}, "sum_of_those_bonds'_orders": 0.7, "ligand's_intrinsic_charge_e": -0.53, "ligand's_Bader_charge_e": -0.66, "electronic_energy_to_part_the_unrelaxed_fragments_kJ_per_mol": 573, "their_relaxation_afterwards_kJ_per_mol": {"the rest": -109, "the ligand": -35}}, "ceilings_on_the_rate": {"method": "A rough ceiling, as no path was searched: the equilibrium constant, times the rate at which the two products would rejoin if every collision of hard spheres 5 Å across did so, and at most kT/h. A barrier to rejoining, a change of spin or the need to line up makes the real rate lower, perhaps by powers of ten. It's the forward rate alone, in the high-pressure limit, so a small molecule at a reactor's pressure can be far slower, and a surface far faster. The rates aren't checked against measurements, and an error of 10 kJ/mol changes one 8-fold at 300 °C. The methods share their entropies, whose error can be tenfold too, and isn't in the spread.", "200 °C": {"log10_of_the_rate_per_s": {"ωB97M-V": -20.7, "PBE0-D3(BJ)": -21.2, "r²SCAN-D4": -22.1, "ωB97M(2)": -24.6, "CCSD(T)": -22.9}, "spread_across_methods_in_powers_of_ten": 4.0, "in_ωB97M-V": {"set_by": "the products' parting", "ΔH_kJ_per_mol": 382, "log10_of_the_prefactor_of_exp(−ΔH/RT)_per_s": 21.5}}, "300 °C": {"log10_of_the_rate_per_s": {"ωB97M-V": -13.3, "PBE0-D3(BJ)": -13.7, "r²SCAN-D4": -14.4, "ωB97M(2)": -16.5, "CCSD(T)": -15.1}, "spread_across_methods_in_powers_of_ten": 3.3, "in_ωB97M-V": {"set_by": "the products' parting", "ΔH_kJ_per_mol": 382, "log10_of_the_prefactor_of_exp(−ΔH/RT)_per_s": 21.5}}, "400 °C": {"log10_of_the_rate_per_s": {"ωB97M-V": -8.1, "PBE0-D3(BJ)": -8.4, "r²SCAN-D4": -9.0, "ωB97M(2)": -10.8, "CCSD(T)": -9.7}, "spread_across_methods_in_powers_of_ten": 2.8, "in_ωB97M-V": {"set_by": "the products' parting", "ΔH_kJ_per_mol": 381, "log10_of_the_prefactor_of_exp(−ΔH/RT)_per_s": 21.5}}}, "species": [{"species": "Ir(hfac)(C2H4)2", "name": "bis(ethylene)(hexafluoroacetylacetonato)iridium", "formula": "C9H9F6IrO2", "spin": "singlet", "spins_tried": ["singlet", "triplet"], "starts_relaxed": {"by the learned potential": 38, "by DFT, until clearly higher": 5}, "in_PBE0-D3(BJ)": {"bonds_to_the_centre": [{"ligand": "hfac", "count": 1, "binds": "by 2 of its 2 possible donor atoms", "distances_Å": {"Ir–O": [2.048, 2.048]}, "sum_of_those_bonds'_orders": 0.7, "ligand's_intrinsic_charge_e": -0.53}, {"ligand": "C2H4", "count": 2, "binds": "by 2 of its 2 possible donor atoms", "distances_Å": {"Ir–C": [2.094, 2.094]}, "sum_of_those_bonds'_orders": 1.24, "ligand's_intrinsic_charge_e": -0.11}], "angles_degrees": {"C2H4–Ir–C2H4": [96], "C2H4–Ir–O": [86, 87, 177], "O–Ir–O": [91]}, "centre's_charge_e": {"intrinsic": 0.75, "Bader": 0.78}, "dipole_moment_D": 1.23, "highest_filled_level_eV": -6.44, "orbital_gap_eV": 3.53, "zero_point_energy_kJ_per_mol": 467.5, "entropy_at_298_K_J_per_mol_K": 574, "strongest_harmonic_infrared_bands_[cm⁻¹,km/mol]": [[1201, 469], [1227, 160], [1241, 497], [1284, 422], [1673, 322]], "atoms_Å": "Ir 0.000 0.000 0.000; F -3.900 1.736 3.195; C -2.981 2.110 2.305; F -2.179 2.998 2.892; F -3.607 2.717 1.298; C -2.156 0.927 1.776; O -1.294 1.284 0.934; C -2.433 -0.347 2.256; C -1.749 -1.485 1.844; C -2.146 -2.842 2.443; F -3.129 -2.738 3.337; F -2.555 -3.663 1.477; F -1.098 -3.400 3.047; O -0.810 -1.584 1.015; H -3.218 -0.459 2.984; C 1.179 1.681 -0.412; C 0.248 1.494 -1.447; H 0.996 2.433 0.349; H 2.226 1.447 -0.568; H -0.651 2.103 -1.480; H 0.568 1.114 -2.410; C 1.670 -1.220 -0.331; C 0.738 -1.407 -1.365; H 1.738 -1.948 0.472; H 2.582 -0.663 -0.509; H 0.091 -2.279 -1.355; H 0.923 -0.996 -2.350"}}, {"species": "Ir(C2H4)2", "name": "bis(ethylene)iridium", "formula": "C4H8Ir", "spin": "doublet", "⟨S²⟩_in_ωB97M-V": 0.757, "starts_relaxed": {"by the learned potential": 32, "by DFT, until clearly higher": 2}, "in_PBE0-D3(BJ)": {"bonds_to_the_centre": [{"ligand": "C2H4", "count": 2, "binds": "by 2 of its 2 possible donor atoms", "distances_Å": {"Ir–C": [2.107, 2.108]}, "sum_of_those_bonds'_orders": 1.17, "ligand's_intrinsic_charge_e": -0.2}], "angles_degrees": {"C2H4–Ir–C2H4": [180]}, "centre's_charge_e": {"intrinsic": 0.39, "Bader": 0.28}, "centre's_intrinsic_spin_population": 1.07, "dipole_moment_D": 0.01, "highest_filled_level_eV": -5.71, "orbital_gap_eV": 3.22, "zero_point_energy_kJ_per_mol": 280.6, "entropy_at_298_K_J_per_mol_K": 338, "strongest_harmonic_infrared_bands_[cm⁻¹,km/mol]": [[430, 32], [969, 14], [1255, 56], [1441, 12], [1532, 20]], "atoms_Å": "Ir 0.000 0.000 0.000; C -0.704 1.294 1.506; C 0.026 0.254 2.092; H -1.790 1.285 1.516; H -0.265 2.279 1.379; H -0.479 -0.583 2.565; H 1.046 0.413 2.430; C -0.250 -1.159 -1.742; C 0.920 -0.398 -1.855; H -0.205 -2.213 -1.486; H -1.159 -0.859 -2.254; H 0.939 0.506 -2.455; H 1.894 -0.849 -1.690"}}, {"species": "hfac", "name": "the neutral radical of the hexafluoroacetylacetonato ligand", "formula": "C5HF6O2", "smiles": "[O]C(=CC(=O)C(F)(F)F)C(F)(F)F", "spin": "doublet", "⟨S²⟩_in_ωB97M-V": 0.775}], "run_times": ["search over shapes, conformers and spins, with the learned potential OrbMol-v2, 3 runs (13 to 27 atoms): 63 to 294 s each on 4 vCPUs (AMD EPYC).", "PBE0-D3(BJ) relaxations and vibrations, in the DFT code (27 atoms): 994 s on 16 vCPUs (AMD EPYC).", "single points in four functionals, with PBE0's charges and bond orders, in the DFT code (27 atoms): 345 s on 16 vCPUs (AMD EPYC).", "PBE0-D3(BJ) relaxations and vibrations, in the DFT code, 2 runs (13 to 14 atoms): 222 to 296 s each on 8 vCPUs (AMD EPYC).", "single points in four functionals, with PBE0's charges and bond orders, in the DFT code, 2 runs (13 to 14 atoms): 73 to 236 s each on 8 vCPUs (AMD EPYC).", "PBE0 single points without and with spin–orbit coupling, in the DFT code (27 atoms): 18 s on 16 vCPUs (AMD EPYC).", "CCSD(T) in a triple-zeta basis, and MP2 in a quadruple-zeta one, in the DFT code (27 atoms): 122 s on one H200.", "PBE0 single points without and with spin–orbit coupling, in the DFT code (13 atoms): 52 s on 4 vCPUs (AMD EPYC).", "CCSD(T) in a triple-zeta basis, and MP2 in a quadruple-zeta one, in the DFT code (13 atoms): 927 s on 16 vCPUs (AMD EPYC).", "PBE0 single points without and with spin–orbit coupling, in the DFT code (14 atoms): 154 s on 8 vCPUs (AMD EPYC).", "CCSD(T) in a triple-zeta basis, and MP2 in a quadruple-zeta one, in the DFT code (14 atoms): 47 s on one H100.", "PBE0-D3(BJ) single points of the two unrelaxed fragments, in the DFT code (14 atoms): 18 s on 8 vCPUs (AMD EPYC)."]}